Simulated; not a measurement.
{"formula": "YbBi2O4Br", "space_group": "P4/mmm", "property": "relaxed structure and formation energy", "method": {"name": "r²SCAN", "program": "dft", "known_error": "On oxides and halides in our tests, it missed measured formation enthalpies by 0.07 eV per atom and volumes by 1% on average."}, "notes": ["A learned potential took the relaxation's first steps, and DFT finished it. No distortion of lower symmetry was looked for, except any that an order of spins or orbitals brings, so the crystal may be unstable against one.", "The values with spin–orbit coupling rest on a further run, with no atom moved and the spins started along c. All the others leave it out. In our tests on four compounds of Pb, formation energies lay 0.12 eV per atom below measured enthalpies on average without the coupling, and 0.03 below with it.", "The hull is built from a list of measured and predicted phases of these elements, in the same method. Most of those were relaxed by a learned potential and then loosely by DFT, which in a few left the potential's cell as it was.", "Without spin–orbit coupling, which lowers free atoms of Tl, Pb, Bi and Po, the cohesive energy is too high.", "Our list of phases has no other structure of this formula, so none was compared.", "r²SCAN binds trivalent Yb too weakly, by about 0.6 eV for each Yb atom beyond its usual error, and divalent YbCl₂ by 0.4, in our tests against measurement. It also puts Yb's filled 4f levels too high, which narrows the gap of a compound of divalent Yb or closes it.", "Its gap is called direct or indirect in the zone of the magnetic cell, which is twice as large as the crystal's primitive cell and folds its bands.", "Beside the open 4f shell of trivalent Ce, Eu or Yb, the gap in r²SCAN usually opens at the 4f levels, and was 4 to 8 times too narrow in our tests on five oxides.", "r²SCAN can choose the wrong magnetic order, or give one to a crystal that really has none."], "values": {"formation_energy_eV_per_atom": -2.038, "energy_above_hull_meV_per_atom": 0, "cohesive_energy_eV_per_atom": 4.45, "band_gap_eV": 0.88, "gap_is_direct": false, "least_direct_gap_eV": 0.9, "density_g_per_cm3": 8.89, "volume_Å3_per_atom": 17.15, "magnetic_order": "antiferromagnetic", "kind_of_order_is_decided_in_this_method": true, "net_moment_μB_per_formula_unit": 0.0, "formation_energy_with_spin_orbit_eV_per_atom": -1.942, "band_gap_with_spin_orbit_eV": 0.8, "dimensions_of_bonding": 3, "is_polar": false, "nearest_neighbours_Å": {"Bi–O": 2.23, "Yb–O": 2.35, "Bi–Br": 3.47}, "neighbours": {"Yb": "8 O at 2.35 Å [YbO₈ cube]", "Bi": "4 O at 2.23 Å and 4 Br at 3.47 Å", "O": "2 Bi at 2.23 Å and 2 Yb at 2.35 Å", "Br": "8 Bi at 3.47 Å"}, "shortest_distances_of_other_pairs_Å": {"Yb–Bi": 3.67, "Yb–Yb": 3.85, "Bi–Bi": 3.85}, "lowest_mixture_of_other_formulas": [{"formula": "Bi4O5Br2", "space_group": "P2_1", "share_of_atoms": 0.688, "formation_energy_eV_per_atom": -1.297, "structure_is_from": "the Materials Project"}, {"formula": "Yb2O3", "space_group": "Ia-3", "share_of_atoms": 0.312, "formation_energy_eV_per_atom": -3.469, "structure_is_from": "the Materials Project"}], "energy_above_that_mixture_meV_per_atom": -62}, "measured": ["Measured at an unlisted temperature: a = 3.849 Å and c = 9.130 Å (Schmidt et al., Zeitschrift für anorganische und allgemeine Chemie 626, 125, 2000; COD 1526529). The relaxed volume is 1.4% larger. In the measured cell, the relaxed fractional coordinates put every atom within 0.04 Å of its measured place.", "Measured: volume 16.91 Å³/atom (diffraction)."], "structure": {"cell": {"a": 3.853, "c": 9.241}, "sites": [["Yb", "1a", 0, 0, 0], ["Bi", "2h", 0.5, 0.5, 0.2667], ["O", "4i", 0, 0.5, 0.1462], ["Br", "1b", 0, 0, 0.5]], "relaxed_in": "r²SCAN", "before_relaxation": {"source": "a measured one from the Crystallography Open Database", "space_group": "P4/mmm", "cell": {"a": 3.849, "c": 9.13}, "sites": [["Yb", "1a", 0, 0, 0], ["Bi", "2h", 0.5, 0.5, 0.2707], ["O", "4i", 0, 0.5, 0.149], ["Br", "1b", 0, 0, 0.5]]}}, "notes_on_the_results": {"notes": ["Through its 8 O, Yb shares edges with 4 Yb and 8 Bi. Through its 4 O and 4 Br, Bi shares faces with 5 Bi, edges with 4 Yb and 4 Bi, and corners with 8 Bi.", "The formation energy is relative to fcc Yb, rhombohedral Bi, O₂ molecules and solid Br₂.", "The relaxed crystal is itself among the listed phases, one from the Materials Project, and the Materials Project or the COD lists a sample in its space group.", "Spin–orbit coupling changes the gap by at most a third, and on average narrows the direct gaps by under a third of the least one, so the bands are taken not to be inverted by it."]}, "run_times": {"relaxation_and_ground_state": ["r²SCAN single point, 9 runs: from 6 s (8 atoms, 128 k-points, light settings) to 50 s (8 atoms, 288 k-points, spin-polarised) on 4 vCPUs (AMD EPYC), summing to 3.7 min.", "r²SCAN relaxation (8 atoms, 128 k-points, spin-polarised, 10 steps): 1.8 min on 4 vCPUs (AMD EPYC).", "r²SCAN relaxation, 3 runs (spin-polarised, 2 steps): from 17 s (8 atoms, 294 k-points) to 42 s (16 atoms, 144 k-points) on 16 vCPUs (AMD EPYC), summing to 85 s.", "r²SCAN single point with band energies, 2 runs (16 atoms, 144 k-points, spin-polarised): 25 s (bands at 16 k-points) and 42 s (bands at 103 k-points) on 16 vCPUs (AMD EPYC).", "r²SCAN single point with band energies (16 atoms, 40 k-points, bands at 14 k-points, spin-polarised): 46 s on 4 vCPUs (AMD EPYC).", "r²SCAN+SOC single point with band energies, 2 runs (16 atoms, 40 k-points): 3.1 min (bands at 14 k-points) and 6.2 min (with a search for the band edges over many further k-points) on 16 vCPUs (AMD EPYC).", "Together these used 3.6 vCPU-hours."]}}